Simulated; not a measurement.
{"formula": "MgPtAl4", "space_group": "Cmcm", "property": "relaxed structure and formation energy", "method": {"name": "r²SCAN", "program": "dft", "known_error": "On alloys and other crystals with few anions or none in our tests, it missed measured formation enthalpies by 0.05 eV per atom and volumes by 1.5% on average. Its competing phases and elements may have used any of our builds. Put on one zero, their energies agreed within 0.13 meV per atom in nine of ten, but about one magnetic run in fifty ended in another state."}, "notes": ["A learned potential took the relaxation's first steps, and DFT finished it. No distortion of lower symmetry was looked for, except any that an order of spins or orbitals brings, so the crystal may be unstable against one.", "The values with spin–orbit coupling rest on a further run, with no atom moved. All the others leave it out.", "The hull is built from a list of measured and predicted phases of these elements, in the same method. Most of those were relaxed by a learned potential and then loosely by DFT, which in a few left the potential's cell as it was.", "In our tests the cohesive energies of 22 transition metals missed by 0.4 eV per atom on average, and a compound carries its elements' errors in proportion.", "The states at the Fermi level are averaged over about 0.1 eV.", "A label such as Al1 counts that element's sites, in the structure's order.", "The formation energy is relative to hcp Mg, fcc Pt and fcc Al.", "Our list of phases has no other structure of this formula, so none was compared."], "structure": {"cell": {"a": 3.923, "b": 14.579, "c": 7.388}, "sites": [["Mg", "4c", 0, 0.3751, 0.25], ["Pt", "4c", 0, 0.7391, 0.25], ["Al", "4a", 0, 0, 0], ["Al", "4c", 0, 0.5684, 0.25], ["Al", "8f", 0, 0.1832, 0.0556]], "relaxed_in": "r²SCAN", "before_relaxation": {"source": "a guess, made by putting other elements into a known structure and scaling its cell", "space_group": "Cmcm", "cell": {"a": 3.722, "b": 14.588, "c": 7.935}, "sites": [["Mg", "4c", 0, 0.3729, 0.25], ["Pt", "4c", 0, 0.735, 0.25], ["Al", "4a", 0, 0, 0], ["Al", "4c", 0, 0.5597, 0.25], ["Al", "8f", 0, 0.1787, 0.0413]]}}, "values": {"formation_energy_eV_per_atom": -0.471, "energy_above_hull_meV_per_atom": 51, "cohesive_energy_eV_per_atom": 4.1, "band_gap_eV": 0.0, "states_at_fermi_level_per_eV_per_atom": 0.28, "unenhanced_sommerfeld_coefficient_mJ_per_K2_per_mol_of_atoms": 0.66, "density_g_per_cm3": 5.15, "volume_Å3_per_atom": 17.61, "magnetic_order": "none", "formation_energy_with_spin_orbit_eV_per_atom": -0.468, "band_gap_with_spin_orbit_eV": 0.0, "states_at_fermi_level_with_spin_orbit_per_eV_per_atom": 0.29, "dimensions_of_bonding": 3, "is_polar": false, "nearest_neighbours_Å": {"Pt–Al": 2.49, "Al–Al": 2.7, "Mg–Pt": 2.79}, "neighbours": {"Mg": "2 Pt at 2.79 Å and 11 Al at 2.82 to 3.25 Å", "Pt": "7 Al (1 at 2.49, 2 at 2.53 and 4 at 2.56 Å) and 2 Mg at 2.79 Å", "Al1": "6 Al (2 at 2.70 and 4 at 2.87 Å) and 4 Mg at 3.25 Å", "Al2": "1 Pt at 2.49 Å, 1 Mg at 2.82 Å and 8 Al (4 at 2.87 and 4 at 2.95 Å)", "Al3": "3 Pt (1 at 2.53 and 2 at 2.56 Å), 6 Al at 2.70 to 2.95 Å and 3 Mg (2 at 3.11 and 1 at 3.14 Å)"}, "shortest_distances_of_other_pairs_Å": {"Mg–Mg": 3.92, "Pt–Pt": 3.92}, "lowest_mixture_of_other_formulas": [{"formula": "Mg4Pt9Al24", "space_group": "P-1", "share_of_atoms": 0.441, "formation_energy_eV_per_atom": -0.744, "structure_is_by_analogy": true}, {"formula": "Mg2PtAl3", "space_group": "P6_3/mmc", "share_of_atoms": 0.357, "formation_energy_eV_per_atom": -0.542, "structure_is_from": "Alexandria"}, {"formula": "Al", "share_of_atoms": 0.202}], "energy_above_that_mixture_meV_per_atom": 51}, "notes_on_the_results": {"notes": ["No moments survive from a start with parallel spins."]}, "run_times": {"relaxation_and_ground_state": ["The learned potential PET-MAD, first guess at the structure, which DFT may not use (12 atoms): 16 s on 4 vCPUs (AMD EPYC).", "r²SCAN single point, 3 runs (12 atoms): from 9 s (48 k-points, spin-polarised) to 15 s (160 k-points, spin-polarised, light settings) on 4 vCPUs (AMD EPYC), summing to 33 s.", "r²SCAN single point (12 atoms, 480 k-points): 8 s on 16 vCPUs (AMD EPYC).", "r²SCAN relaxation, 2 runs (12 atoms): 10 s (192 k-points, 6 steps) and 12 s (480 k-points, 5 steps) on 16 vCPUs (AMD EPYC).", "r²SCAN single point with band energies (12 atoms, 240 k-points, bands at 208 k-points): 9 s on 16 vCPUs (AMD EPYC).", "r²SCAN single point with density of states (12 atoms, 80 k-points, 640-point k-mesh for the density of states): 8 s on 16 vCPUs (AMD EPYC).", "r²SCAN+SOC single point with density of states (12 atoms, 80 k-points, 640-point k-mesh for the density of states): 20 s on 16 vCPUs (AMD EPYC).", "Together these used 21 vCPU-minutes."]}}